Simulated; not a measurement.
{"material": "amorphous Si₇₄B₂₆ oxide", "family": "silicate glasses and oxynitrides", "design": {"base": "Si", "second": "B", "second_percent": 26, "third": null, "third_percent": 0, "fourth": null, "fourth_percent": 0, "nitrogen": 0}, "nominal_atomic_percent": {"B": 9.06, "O": 65.16, "Si": 25.78}, "method": "One cell of this glass, which learned potentials quenched from the melt and DFT then relaxed. One cell's values scatter about the glass's. Springs kept the hot anions from pairing. So fast a quench leaves more disorder than a real glass has, and the composition may really crystallise or unmix. VASP then calculated the cells in r²SCAN+rVV10 at one k-point, without spin. A cell counts as relaxed if no force is over 0.15 eV/Å. A learned potential proposes how the ions follow a strain or a field, and directions in which it slides are pinned. That can leave one cell's modulus a fifth too high. The moduli are Voigt's averages, an upper bound. Neighbours are counted within 1.32 times the cation's usual distance to its three nearest anions, and their means are over the cations. The mean bond length averages each kind of bond's median. The formation energy is from the elements' crystals and molecules, whose runs had their own cutoff and k-meshes, with no correction. The electrons' responses are plain r²SCAN's. The spectrum is of independent electrons on a finer mesh, with the empty bands raised by HSE06's shift. Tauc's line is fitted where α is 30,000 to 200,000 per cm, and no gap is given where it ends well below the cells' lowest transitions. The index is at 633 nm, from ε∞ in a finite field, with that spectrum's dispersion.", "check_against_measurements": {"summary": "Against measurements on dense films and bulk glasses of oxides and oxynitrides, this method's mean error, and its root-mean-square error in a change, were: density 1% low and 5% (45 cases); Young's modulus 18% low and 21% (29 cases); index 1% high and 3% (34 cases); dielectric constant κ 3% low and 37% (76 cases); Tauc gap 13% low and 23% (31 cases, and 1 with no value). Over amorphous materials of all sorts, they were 1% high and 2% for 50 bond lengths, and 1% high and 13% for 53 coordination numbers. No formation energy or thermal conductivity was compared.", "properties": {"density": {"bar": "met", "least_change_taken_as_resolved": "12%"}, "Young's modulus": {"bar": "missed, with an error in a change of 21% (23% among films), against a bar of 11% and 64% for predicting no change", "least_change_taken_as_resolved": "26%"}, "refractive index": {"bar": "missed, with an error in a change of 4.1% among films, against a bar of 3.5% and 19% for predicting no change", "least_change_taken_as_resolved": "7%"}, "dielectric constant κ": {"bar": "missed, with an error in a change of 37% (45% among films), against a bar of 15% and 90% for predicting no change", "least_change_taken_as_resolved": "45%"}, "Tauc gap": {"bar": "missed, with an error in a change of 23%, against a bar of 9% and 39% for predicting no change", "least_change_taken_as_resolved": "26%"}, "mean bond length": {"bar": "missed, with an error in a change of 2.7% among films, against a bar of 2% and 22% for predicting no change", "least_change_taken_as_resolved": "4%"}, "mean coordination number": {"bar": "missed, with an error in a change of 13% (15% among films), against a bar of 10% and 69% for predicting no change", "least_change_taken_as_resolved": "17%"}}}, "atoms_in_the_cell": {"B": 10, "O": 67, "Si": 26}, "density_g_per_cm3": 2.292, "youngs_modulus_gpa": 56.746, "mean_coordination": 3.722, "mean_bond_length_angstrom": 1.564, "formation_energy_ev_per_atom": -2.852, "bulk_modulus_gpa": 38.062, "shear_modulus_gpa": 22.671, "failures": [], "structure_from_the_learned_potential": {"cubic_cell_side_angstrom": 11.165, "positions_angstrom": {"B": [[4.912, 10.586, 0.775], [5.32, 3.375, 10.509], [2.577, 7.008, 2.861], [2.902, 2.528, 10.21], [0.804, 0.513, 6.203], [6.569, 10.994, 8.436], [4.076, 6.871, 0.846], [2.294, 7.932, 7.336], [6.234, 6.42, 1.982], [0.145, 6.93, 6.413]], "O": [[1.507, 6.503, 10.178], [10.832, 3.467, 8.102], [4.049, 3.257, 10.037], [7.026, 3.19, 6.898], [8.002, 1.166, 1.059], [0.467, 9.215, 4.273], [7.06, 0.791, 7.66], [10.105, 3.496, 4.629], [0.538, 10.407, 6.654], [0.774, 8.954, 1.688], [10.574, 6.251, 0.628], [1.823, 4.07, 6.968], [8.289, 10.783, 3.154], [9.867, 10.487, 1.017], [10.476, 7.997, 6.235], [3.521, 7.442, 3.745], [11.098, 5.744, 5.787], [10.377, 6.038, 9.182], [4.013, 6.771, 10.663], [7.814, 7.786, 4.578], [5.892, 5.133, 2.314], [6.729, 4.586, 4.736], [7.329, 10.111, 9.187], [10.564, 3.897, 10.659], [2.938, 6.689, 1.586], [8.507, 4.143, 9.061], [7.426, 8.075, 7.115], [5.434, 1.559, 5.586], [1.933, 2.623, 9.254], [0.731, 0.719, 4.843], [1.081, 1.492, 7.093], [8.705, 5.085, 6.329], [1.244, 6.945, 3.211], [8.298, 4.927, 0.368], [2.862, 8.447, 6.196], [6.331, 5.748, 7.259], [7.563, 6.501, 9.465], [4.524, 3.552, 3.943], [9.443, 10.235, 5.442], [3.558, 10.513, 0.724], [9.832, 7.988, 2.854], [2.714, 1.788, 0.18], [6.043, 4.467, 10.112], [5.301, 7.182, 1.374], [6.866, 10.045, 5.327], [9.219, 5.739, 3.841], [1.077, 10.878, 0.061], [5.895, 2.441, 0.141], [5.539, 0.344, 1.583], [7.971, 1.243, 5.264], [7.478, 6.94, 2.182], [2.99, 1.751, 4.791], [2.896, 8.038, 8.554], [5.594, 9.672, 0.001], [3.418, 5.483, 8.469], [10.17, 4.022, 2.068], [10.038, 1.488, 2.705], [10.909, 8.529, 10.507], [2.068, 0.592, 2.479], [1.041, 2.82, 3.276], [3.51, 5.944, 5.878], [1.222, 7.081, 7.244], [6.595, 2.638, 2.701], [5.217, 10.686, 8.648], [5.626, 8.001, 8.932], [4.214, 3.563, 6.57], [5.341, 7.89, 5.513]], "Si": [[10.826, 9.468, 5.649], [6.498, 1.65, 1.4], [2.94, 6.677, 9.469], [8.572, 7.116, 3.346], [8.151, 10.879, 4.762], [9.092, 0.386, 1.964], [10.593, 2.942, 3.173], [5.847, 9.463, 9.594], [11.124, 6.896, 10.39], [4.262, 2.613, 5.243], [1.745, 1.462, 3.81], [0.024, 9.706, 0.469], [3.256, 4.809, 7.003], [6.843, 8.458, 5.649], [5.987, 3.975, 3.419], [9.802, 5.005, 5.148], [1.164, 2.898, 7.859], [6.743, 7.063, 8.186], [7.142, 4.676, 6.319], [9.9, 4.766, 0.697], [2.319, 0.382, 0.881], [6.853, 1.695, 6.354], [7.567, 4.993, 10.076], [10.106, 4.4, 9.173], [0.256, 8.225, 3.019], [3.809, 7.44, 5.333]]}}, "structure_relaxed_by_dft": {"cubic_cell_side_angstrom": 11.144, "positions_angstrom": {"B": [[4.904, 10.56, 0.792], [5.301, 3.366, 10.482], [2.562, 6.994, 2.859], [2.878, 2.531, 10.206], [0.803, 0.505, 6.212], [6.574, 10.981, 8.432], [4.066, 6.864, 0.854], [2.289, 7.934, 7.336], [6.232, 6.415, 1.977], [0.152, 6.905, 6.398]], "O": [[1.503, 6.467, 10.155], [10.799, 3.46, 8.065], [4.029, 3.25, 10.01], [7.017, 3.188, 6.882], [7.998, 1.17, 1.034], [0.482, 9.216, 4.256], [7.068, 0.792, 7.65], [10.059, 3.473, 4.623], [0.533, 10.373, 6.654], [0.787, 8.935, 1.668], [10.548, 6.239, 0.62], [1.829, 4.06, 6.969], [8.255, 10.761, 3.132], [9.849, 10.452, 1.013], [10.461, 7.968, 6.192], [3.503, 7.438, 3.742], [11.096, 5.71, 5.781], [10.348, 6.027, 9.148], [4.012, 6.764, 10.648], [7.803, 7.762, 4.573], [5.892, 5.124, 2.299], [6.725, 4.584, 4.719], [7.325, 10.077, 9.18], [10.533, 3.89, 10.626], [2.923, 6.675, 1.585], [8.474, 4.134, 9.034], [7.42, 8.065, 7.103], [5.434, 1.547, 5.577], [1.897, 2.626, 9.264], [0.712, 0.725, 4.852], [1.098, 1.482, 7.095], [8.693, 5.093, 6.321], [1.227, 6.929, 3.212], [8.272, 4.911, 0.368], [2.865, 8.44, 6.194], [6.313, 5.739, 7.243], [7.546, 6.499, 9.452], [4.521, 3.537, 3.932], [9.425, 10.209, 5.415], [3.547, 10.492, 0.748], [9.816, 7.996, 2.844], [2.709, 1.793, 0.203], [6.022, 4.464, 10.094], [5.289, 7.18, 1.385], [6.849, 10.029, 5.311], [9.23, 5.737, 3.829], [1.072, 10.87, 0.054], [5.878, 2.429, 0.13], [5.543, 0.34, 1.59], [7.969, 1.247, 5.247], [7.478, 6.929, 2.175], [2.983, 1.741, 4.79], [2.877, 8.045, 8.564], [5.576, 9.644, 0.009], [3.429, 5.488, 8.451], [10.142, 4.002, 2.059], [10.025, 1.467, 2.7], [10.895, 8.513, 10.467], [2.04, 0.582, 2.486], [1.034, 2.821, 3.281], [3.505, 5.932, 5.861], [1.22, 7.079, 7.236], [6.598, 2.631, 2.693], [5.214, 10.681, 8.652], [5.603, 7.989, 8.902], [4.22, 3.555, 6.559], [5.335, 7.869, 5.504]], "Si": [[10.808, 9.448, 5.63], [6.494, 1.649, 1.389], [2.939, 6.669, 9.458], [8.569, 7.11, 3.338], [8.134, 10.861, 4.741], [9.074, 0.378, 1.948], [10.564, 2.927, 3.169], [5.835, 9.441, 9.583], [11.102, 6.879, 10.358], [4.258, 2.599, 5.236], [1.731, 1.456, 3.817], [0.029, 9.686, 0.451], [3.261, 4.802, 6.992], [6.832, 8.443, 5.636], [5.984, 3.968, 3.404], [9.791, 4.991, 5.14], [1.156, 2.89, 7.854], [6.729, 7.053, 8.168], [7.132, 4.674, 6.304], [9.875, 4.753, 0.694], [2.308, 0.384, 0.89], [6.855, 1.691, 6.342], [7.543, 4.987, 10.055], [10.074, 4.389, 9.138], [0.261, 8.221, 3.006], [3.802, 7.432, 5.325]]}}, "run_times": ["melt and quench on the learned potential PET-MAD-S 1.6 (with VASP's single points, to correct its pressure) (103 atoms): 7,369 s on 4 vCPUs (AMD EPYC).", "r²SCAN+rVV10 relaxation in VASP, 6 runs (98 to 103 atoms): 194 to 592 s each on 16 vCPUs (AMD EPYC, Intel Xeon).", "r²SCAN response to a field in VASP, 4 runs (98 to 103 atoms): 655 to 1,531 s each on 16 vCPUs (AMD EPYC, Intel Xeon).", "r²SCAN response to a field in VASP (again, by damped steps, as the Born charges had missed their sum rule), 2 runs (98 to 103 atoms): 1,503 to 2,003 s each on 16 vCPUs (AMD EPYC, Intel Xeon).", "r²SCAN+rVV10 force constants in VASP, 4 runs (98 to 103 atoms): 421 to 739 s each on 16 vCPUs (AMD EPYC, Intel Xeon).", "r²SCAN+rVV10 elastic constants in VASP, 6 runs (98 to 103 atoms): 562 to 1,104 s each on 16 vCPUs (AMD EPYC, Intel Xeon).", "HSE06 levels in VASP, 4 runs (98 to 103 atoms): 85 to 225 s each on 16 vCPUs (AMD EPYC).", "r²SCAN optical spectrum in VASP, 4 runs (98 to 103 atoms): 430 to 717 s each on 16 vCPUs (AMD EPYC, Intel Xeon).", "melt and quench on the learned potential PET-MAD-S 1.6, 5 runs (98 to 103 atoms): 2,999 to 7,199 s each on 4 vCPUs (AMD EPYC, Intel Xeon)."]}